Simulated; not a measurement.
{"formula": "Ni4Rh3Ir", "space_group": "C2/m", "property": "Bader charges", "method": {"name": "r²SCAN, with Bader's analysis of the density", "program": "our DFT code", "known_error": "In our tests on over 100 crystals, our DFT code's and VASP's mean charges of an element differed by 0.01 e in the median, and by about 0.3 e at most, in perchlorates, where our DFT code's match a calculation with all the electrons."}, "notes": ["A Bader charge is not an oxidation state: in a salt it's usually smaller, and in an alloy it also counts how the atoms share the space.", "Our own script averages the atoms' charges, and gives any maximum of the density on a bond between two like atoms of a non-metal or metalloid to those atoms.", "Electrons between the atoms, as in an electride, count as an atom's unless the density has a maximum there.", "The values leave out spin–orbit coupling.", "The remaining notes are on the crystal's structure and ground state.", "The magnetic orders were compared without spin–orbit coupling, which is strong on Rh and Ir, and can change which is lowest.", "r²SCAN can give a metal moments that are too large, or that the real one lacks, and can choose the wrong order."], "caution": "The crystal's structure or ground state is in some doubt; see the notes after the results.", "values": {"mean_charges_e": {"Ni": 0.23, "Rh": -0.17, "Ir": -0.4}, "mean_basin_volumes_Å3": {"Ni": 10.3, "Rh": 14.3, "Ir": 16.1}}, "structure": {"cell": {"a": 8.173, "b": 3.708, "c": 7.405, "beta": 116.95}, "sites": [["Ni", "4i", 0.2497, 0, 0.3758], ["Ni", "4i", 0.2503, 0, 0.8744], ["Rh", "2a", 0, 0, 0], ["Rh", "4i", 0.4977, 0, 0.2493], ["Ir", "2c", 0, 0, 0.5]], "relaxed_in": "r²SCAN", "starting_structure": "a calculated one from the Alexandria database"}, "ground_state": {"method": "r²SCAN", "program": "our DFT code", "energy_above_hull_meV_per_atom": 62, "magnetic_order": "ferromagnetic", "kind_of_order_is_decided_in_this_method": false}, "notes_on_the_results": {"notes": ["The remaining notes are on the crystal's structure and ground state.", "The magnetic order is undecided, since the lowest states are too close to rank with confidence."]}, "run_times": {"this_property": ["Our DFT code, r²SCAN single point with Bader charges (8 atoms, 980 k-points, spin-polarised): 75 s on 16 vCPUs (AMD EPYC)."]}}